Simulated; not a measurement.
{"formula": "Y3RhPt2Sn3", "space_group": "P-62m", "property": "relaxed structure and formation energy", "method": {"name": "r²SCAN", "program": "our DFT code", "known_error": "On alloys and other crystals with few anions or none in our tests, it missed measured formation enthalpies by 0.05 eV per atom and volumes by 1.5% on average. Its competing phases and elements may have used any of our builds. Put on one zero, their energies agreed within 0.13 meV per atom in nine of ten, but about one magnetic run in fifty ended in another state."}, "notes": ["A learned potential took the relaxation's first steps, and DFT finished it. No distortion of lower symmetry was looked for, except any that an order of spins or orbitals brings, so the crystal may be unstable against one.", "The values with spin–orbit coupling rest on a further run, with no atom moved. All the others leave it out. In our tests on six compounds, our DFT code and VASP differed by 0.01 eV per atom on average in the coupling's effect on the formation energy.", "The hull is built from a list of measured and predicted phases of these elements, in the same method. Most of those were relaxed by a learned potential and then loosely by DFT, which in a few left the potential's cell as it was.", "In our tests the cohesive energies of 22 transition metals missed by 0.4 eV per atom on average, and a compound carries its elements' errors in proportion.", "The states at the Fermi level are averaged over about 0.1 eV.", "The formation energy is relative to hcp Y (ferromagnetic in r²SCAN, unlike the real metal; the moments lower that metal by about 40 meV per Y atom), fcc Rh, fcc Pt and grey Sn.", "Our list of phases has no other structure of this formula, so none was compared.", "r²SCAN puts grey tin, the reference for Sn, about 0.1 eV per atom too far below white tin, the metal (against the real difference in Mehl et al., arXiv:2010.07168). So a metal's formation energy can be about 0.1 eV too high for each Sn atom, as our fit to measured intermetallics also finds, with a wide scatter. That changes its energy above the hull only where elemental Sn is a competing phase."], "structure": {"cell": {"a": 7.533, "c": 3.912}, "sites": [["Y", "3f", 0.4062, 0, 0], ["Rh", "1a", 0, 0, 0], ["Pt", "2d", "1/3", "2/3", 0.5], ["Sn", "3g", 0.7445, 0, 0.5]], "relaxed_in": "r²SCAN", "before_relaxation": {"source": "a calculated one from the Open Quantum Materials Database", "space_group": "P-62m", "cell": {"a": 7.596, "c": 3.89}, "sites": [["Y", "3f", 0.4058, 0, 0], ["Rh", "1a", 0, 0, 0], ["Pt", "2d", "1/3", "2/3", 0.5], ["Sn", "3g", 0.7425, 0, 0.5]]}}, "values": {"formation_energy_eV_per_atom": -1.144, "energy_above_hull_meV_per_atom": 0, "cohesive_energy_eV_per_atom": 5.47, "band_gap_eV": 0.0, "states_at_fermi_level_per_eV_per_atom": 0.39, "unenhanced_sommerfeld_coefficient_mJ_per_K2_per_mol_of_atoms": 0.92, "density_g_per_cm3": 9.64, "volume_Å3_per_atom": 21.36, "magnetic_order": "none", "formation_energy_with_spin_orbit_eV_per_atom": -1.133, "band_gap_with_spin_orbit_eV": 0.0, "states_at_fermi_level_with_spin_orbit_per_eV_per_atom": 0.39, "dimensions_of_bonding": 3, "is_polar": false, "nearest_neighbours_Å": {"Rh–Sn": 2.74, "Pt–Sn": 2.85, "Y–Pt": 3.01}, "neighbours": {"Y": "4 Pt at 3.01 Å, 1 Rh at 3.06 Å and 6 Sn (2 at 3.21 and 4 at 3.32 Å)", "Rh": "6 Sn at 2.74 Å and 3 Y at 3.06 Å", "Pt": "3 Sn at 2.85 Å and 6 Y at 3.01 Å", "Sn": "2 Rh at 2.74 Å, 2 Pt at 2.85 Å, 6 Y (2 at 3.21 and 4 at 3.32 Å) and 2 Sn at 3.33 Å"}, "shortest_distances_of_other_pairs_Å": {"Y–Y": 3.91, "Rh–Rh": 3.91, "Pt–Pt": 3.91}, "lowest_mixture_of_other_formulas": [{"formula": "YPtSn", "space_group": "P-62m", "share_of_atoms": 0.667, "formation_energy_eV_per_atom": -1.183, "structure_is_by_analogy": true}, {"formula": "YRhSn", "space_group": "P-62m", "share_of_atoms": 0.333, "formation_energy_eV_per_atom": -0.951, "structure_is_from": "the Materials Project"}], "energy_above_that_mixture_meV_per_atom": -39}, "notes_on_the_results": {"notes": ["The relaxed crystal is itself among the listed phases, one from OQMD.", "No lower state came from starting with parallel spins."]}, "run_times": {"relaxation_and_ground_state": ["The learned potential PET-MAD, first guess at the structure, which DFT may not use (9 atoms): 14 s on 4 vCPUs (AMD EPYC).", "Our DFT code, r²SCAN single point, 5 runs (9 atoms): from 10 s (225 k-points, light settings) to 22 s (637 k-points) on 4 vCPUs (AMD EPYC), summing to 83 s.", "Our DFT code, r²SCAN relaxation (9 atoms, 250 k-points, 6 steps): 31 s on 4 vCPUs (AMD EPYC).", "Our DFT code, r²SCAN single point with band energies (9 atoms, 270 k-points, bands at 128 k-points): 12 s on 16 vCPUs (AMD EPYC).", "Our DFT code, r²SCAN single point with density of states (9 atoms, 128 k-points, 1,024-point k-mesh for the density of states): 25 s on 4 vCPUs (AMD EPYC).", "Our DFT code, r²SCAN+SOC single point with density of states (9 atoms, 128 k-points, 1,024-point k-mesh for the density of states): 25 s on 16 vCPUs (AMD EPYC).", "Together these used 20 vCPU-minutes."]}}